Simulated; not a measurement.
{"material": "amorphous Sn₆₅Zn₂₂W₁₃ oxide", "family": "amorphous oxide semiconductors", "design": {"base": "Sn", "second": "Zn", "second_percent": 22, "third": "W", "third_percent": 13, "fourth": null, "fourth_percent": 0}, "nominal_atomic_percent": {"O": 65.64, "Sn": 22.34, "W": 4.47, "Zn": 7.56}, "method": "One cell of this glass, which learned potentials quenched from the melt and DFT then relaxed. One cell's values scatter about the glass's. Springs kept the hot anions from pairing. So fast a quench leaves more disorder than a real glass has, and the composition may really crystallise or unmix. VASP then calculated the cells in r²SCAN+rVV10 at one k-point, without spin. A cell counts as relaxed if no force is over 0.15 eV/Å. A learned potential proposes how the ions follow a strain or a field, and directions in which it slides are pinned. That can leave one cell's modulus a fifth too high. The moduli are Voigt's averages, an upper bound. Neighbours are counted within 1.32 times the cation's usual distance to its three nearest anions, and their means are over the cations. The mean bond length averages each kind of bond's median. The formation energy is from the elements' crystals and molecules, whose runs had their own cutoff and k-meshes, with no correction. The electrons' responses are plain r²SCAN's. ε∞ is from our DFT code, by perturbation theory on a 3×3×3 mesh, with the cells as VASP had relaxed them. The ions' part of κ is VASP's, with Born charges from a finite field at one k-point. The spectrum is VASP's, of independent electrons on a 3×3×3 mesh, with the empty bands raised by HSE06's shift. Tauc's line is fitted where α is 30,000 to 200,000 per cm, and no gap is given where it ends well below the cells' lowest transitions. The index is at 633 nm, from our DFT code's ε∞, with that spectrum's dispersion.", "check_against_measurements": {"summary": "Against measurements on dense films and bulk glasses of oxides and oxynitrides, this method's mean error, and its root-mean-square error in a change, were: density 1% low and 5% (45 cases); Young's modulus 18% low and 21% (29 cases); index 1% high and 3% (34 cases); dielectric constant κ 3% low and 37% (76 cases); Tauc gap 13% low and 23% (31 cases, and 1 with no value). Over amorphous materials of all sorts, they were 1% high and 2% for 50 bond lengths, and 1% high and 13% for 53 coordination numbers. No formation energy or thermal conductivity was compared. Those cases had ε∞ from VASP's finite field at one k-point, so the index and κ with our DFT code's ε∞ haven't been compared with measurements.", "properties": {"density": {"bar": "met", "least_change_taken_as_resolved": "12%"}, "Young's modulus": {"bar": "missed, with an error in a change of 21% (23% among films), against a bar of 11% and 64% for predicting no change", "least_change_taken_as_resolved": "26%"}, "refractive index": {"bar": "missed, with an error in a change of 4.1% among films, against a bar of 3.5% and 19% for predicting no change", "least_change_taken_as_resolved": "7%"}, "dielectric constant κ": {"bar": "missed, with an error in a change of 37% (45% among films), against a bar of 15% and 90% for predicting no change", "least_change_taken_as_resolved": "57%"}, "mean bond length": {"bar": "missed, with an error in a change of 2.7% among films, against a bar of 2% and 22% for predicting no change", "least_change_taken_as_resolved": "4%"}, "mean coordination number": {"bar": "missed, with an error in a change of 13% (15% among films), against a bar of 10% and 69% for predicting no change", "least_change_taken_as_resolved": "17%"}}}, "atoms_in_the_cell": {"O": 64, "Sn": 22, "W": 4, "Zn": 8}, "density_g_per_cm3": 6.576, "youngs_modulus_gpa": 126.782, "mean_coordination": 5.441, "mean_bond_length_angstrom": 2.018, "formation_energy_ev_per_atom": -1.813, "static_dielectric_constant": 13.809, "refractive_index": 2.115, "tauc_gap_ev": 2.742, "bulk_modulus_gpa": 108.848, "shear_modulus_gpa": 48.543, "electronic_dielectric_constant": 4.27, "hse06_gap_between_levels_at_gamma_ev": 2.645, "failures": [], "structure_from_the_learned_potential": {"cubic_cell_side_angstrom": 10.755, "positions_angstrom": {"O": [[0.75, 6.941, 2.019], [10.02, 6.305, 10.697], [1.648, 4.416, 2.599], [4.809, 2.329, 4.174], [7.7, 10.093, 7.59], [0.904, 9.796, 2.925], [9.91, 4.266, 5.475], [5.775, 1.533, 7.822], [4.954, 7.837, 0.778], [7.429, 7.889, 9.39], [2.194, 8.714, 0.352], [7.243, 3.348, 3.286], [7.298, 10.414, 10.525], [6.011, 4.595, 0.765], [9.727, 9.074, 0.655], [7.167, 6.138, 4.229], [8.98, 0.861, 1.617], [2.535, 1.494, 3.043], [6.541, 9.63, 2.68], [6.09, 1.468, 2.028], [7.545, 5.364, 9.666], [10.687, 8.034, 8.856], [8.273, 3.205, 0.417], [7.462, 8.946, 5.448], [2.757, 4.815, 8.414], [8.608, 7.179, 7.087], [5.28, 7.883, 4.209], [4.47, 5.145, 3.101], [3.125, 5.76, 0.205], [4.522, 10.101, 9.728], [1.399, 3.443, 10.462], [1.118, 0.886, 5.27], [7.988, 2.933, 8.651], [3.677, 1.491, 6.355], [10.694, 2.31, 2.824], [10.015, 0.569, 9.596], [1.827, 8.84, 5.64], [0.35, 2.734, 8.033], [6.796, 0.863, 5.254], [10.178, 9.602, 6.502], [9.015, 10.554, 4.233], [2.882, 7.626, 3.254], [3.595, 6.588, 5.888], [3.707, 3.048, 1.168], [5.98, 6.616, 6.754], [3.206, 1.955, 9.213], [2.68, 7.948, 8.205], [1.351, 0.952, 0.568], [9.194, 1.407, 6.486], [2.091, 3.408, 5.085], [4.882, 9.375, 7.108], [4.164, 10.411, 1.793], [0.59, 6.44, 4.918], [10.009, 5.146, 8.009], [7.515, 3.649, 6.2], [9.504, 4.733, 2.786], [1.961, 10.679, 8.224], [3.953, 10.324, 4.472], [7.579, 7.076, 1.622], [5.25, 4.185, 9.025], [9.425, 7.772, 3.426], [4.971, 6.855, 9.185], [4.877, 4.311, 6.093], [5.887, 2.075, 10.361]], "Sn": [[3.829, 8.607, 5.556], [1.199, 1.489, 9.354], [5.261, 5.911, 4.837], [9.328, 3.285, 7.149], [0.866, 8.061, 3.822], [1.66, 2.655, 1.644], [2.704, 6.0, 2.095], [9.07, 6.703, 8.965], [1.078, 8.988, 7.533], [8.868, 2.875, 2.244], [5.634, 0.384, 3.709], [9.505, 6.462, 1.86], [5.515, 0.278, 0.484], [3.493, 3.861, 10.065], [4.141, 0.459, 8.049], [7.43, 8.101, 3.632], [6.37, 6.637, 0.019], [4.382, 5.667, 7.627], [6.845, 8.306, 7.367], [5.36, 3.414, 2.382], [5.873, 2.496, 6.116], [3.655, 8.167, 9.934]], "W": [[6.92, 3.511, 9.943], [2.589, 1.747, 4.878], [8.674, 10.518, 6.032], [9.035, 10.609, 0.164]], "Zn": [[0.648, 4.544, 4.266], [4.524, 8.61, 2.499], [8.168, 4.558, 4.575], [2.217, 10.256, 1.588], [0.538, 7.905, 10.751], [10.689, 0.501, 3.652], [9.882, 6.238, 6.086], [0.905, 4.531, 8.712]]}}, "structure_relaxed_by_dft": {"cubic_cell_side_angstrom": 10.731, "positions_angstrom": {"O": [[0.756, 6.932, 2.009], [10.013, 6.266, 10.659], [1.634, 4.416, 2.581], [4.783, 2.322, 4.168], [7.699, 10.079, 7.569], [0.891, 9.783, 2.925], [9.892, 4.257, 5.448], [5.789, 1.526, 7.838], [4.946, 7.824, 0.779], [7.413, 7.878, 9.374], [2.189, 8.705, 0.357], [7.218, 3.339, 3.292], [7.28, 10.361, 10.499], [6.001, 4.582, 0.761], [9.709, 9.006, 0.671], [7.139, 6.129, 4.196], [8.968, 0.852, 1.602], [2.527, 1.468, 3.016], [6.53, 9.613, 2.664], [6.092, 1.468, 2.033], [7.533, 5.349, 9.641], [10.636, 8.042, 8.83], [8.279, 3.18, 0.401], [7.425, 8.932, 5.437], [2.741, 4.809, 8.399], [8.576, 7.152, 7.061], [5.26, 7.885, 4.207], [4.455, 5.145, 3.091], [3.13, 5.764, 0.197], [4.516, 10.073, 9.715], [1.387, 3.444, 10.448], [1.149, 0.861, 5.271], [7.983, 2.93, 8.627], [3.694, 1.511, 6.365], [10.66, 2.31, 2.843], [9.998, 0.527, 9.566], [1.816, 8.823, 5.626], [0.344, 2.721, 8.024], [6.782, 0.858, 5.263], [10.147, 9.578, 6.449], [8.955, 10.508, 4.187], [2.875, 7.62, 3.256], [3.577, 6.577, 5.881], [3.692, 3.045, 1.174], [5.965, 6.602, 6.734], [3.199, 1.944, 9.215], [2.653, 7.936, 8.189], [1.321, 0.949, 0.569], [9.194, 1.423, 6.435], [2.122, 3.392, 5.042], [4.873, 9.36, 7.098], [4.157, 10.396, 1.799], [0.621, 6.421, 4.913], [9.991, 5.135, 7.984], [7.497, 3.652, 6.193], [9.471, 4.723, 2.752], [1.954, 10.659, 8.203], [3.933, 10.346, 4.498], [7.568, 7.073, 1.607], [5.243, 4.178, 8.99], [9.411, 7.74, 3.437], [4.963, 6.848, 9.153], [4.861, 4.299, 6.074], [5.859, 2.072, 10.354]], "Sn": [[3.813, 8.598, 5.548], [1.188, 1.478, 9.335], [5.243, 5.908, 4.826], [9.317, 3.287, 7.126], [0.858, 8.05, 3.817], [1.643, 2.65, 1.648], [2.698, 5.996, 2.089], [9.047, 6.683, 8.94], [1.056, 8.98, 7.507], [8.835, 2.864, 2.24], [5.627, 0.384, 3.708], [9.492, 6.46, 1.842], [5.519, 0.268, 0.494], [3.492, 3.85, 10.044], [4.141, 0.466, 8.046], [7.421, 8.091, 3.621], [6.354, 6.621, 0.016], [4.369, 5.647, 7.607], [6.829, 8.292, 7.357], [5.341, 3.407, 2.38], [5.858, 2.491, 6.128], [3.643, 8.15, 9.91]], "W": [[6.905, 3.5, 9.916], [2.622, 1.723, 4.858], [8.634, 10.512, 5.999], [9.021, 10.548, 0.165]], "Zn": [[0.657, 4.52, 4.258], [4.514, 8.588, 2.491], [8.155, 4.566, 4.563], [2.212, 10.25, 1.602], [0.557, 7.865, 10.705], [10.652, 0.501, 3.679], [9.884, 6.244, 6.07], [0.889, 4.521, 8.738]]}}, "run_times": ["melt and quench on the learned potential PET-MAD-S 1.6, 6 runs (98 to 101 atoms): 2,464 to 4,513 s each on 16 vCPUs (AMD EPYC, Intel Xeon).", "r²SCAN response to a field in our DFT code, 4 runs (98 to 101 atoms): 29 to 32 s each on one H100."]}